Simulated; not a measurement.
{"formula": "K2Na3OsO6", "space_group": "C2/m", "property": "magnetic ordering temperature, exchange couplings and magnons", "method": {"name": "r²SCAN fit to collinear orders' energies, with a classical Monte Carlo", "program": "The DFT code and UppASD 6.0.2", "known_error": "On insulators in our tests, it came within a quarter of the measured ordering temperature for 8 of 17, and was mostly too high."}, "notes": ["These values belong to the calculated collinear order, which may well not be the real one, and another order would have others.", "The couplings are from the energies of collinear orders, with the relaxed crystal held. 10 runs were made, in cells of up to 24 atoms. The k-meshes have 60 points.", "They are fitted to E = −Σ J e·e over pairs of unit vectors, so a positive J favours parallel spins. There are 5 couplings, out to 7.5 Å, which take in those of longer bonds. They have as many terms as there are energies, so nothing tests the fit.", "The magnons are from linear spin-wave theory without anisotropy.", "The Curie–Weiss temperature is much rougher than an ordering temperature, and can have the wrong sign where couplings compete.", "A coupling's neighbours are the number of such pairs that an atom of its first site has, on average.", "With the same couplings, quantum spins S would have mean-field and Curie–Weiss temperatures (S + 1)/S times as large as these classical ones.", "The values leave out spin–orbit coupling.", "The remaining notes are on the crystal's structure and ground state.", "The magnetic orders were compared without spin–orbit coupling, which is strong on Os, and can change which is lowest.", "r²SCAN can choose the wrong magnetic order, or give one to a crystal that really has none."], "caution": "The crystal's structure or ground state is in some doubt; see the notes after the results.", "structure": {"cell": {"a": 6.147, "b": 10.796, "c": 5.583, "beta": 112.29}, "sites": [["K", "4g", 0, 0.1699, 0], ["Na", "2c", 0, 0, 0.5], ["Na", "4h", 0, 0.3484, 0.5], ["Os", "2b", 0, 0.5, 0], ["O", "4i", 0.3164, 0, 0.1972], ["O", "8j", 0.1984, 0.3751, 0.2261]], "relaxed_in": "r²SCAN", "starting_structure": "a calculated one from the Alexandria database"}, "values": {"neel_temperature_K": 25, "mean_field_temperature_K": 35, "curie_weiss_temperature_K": -1.9, "model_keeps_the_order": true, "magnon_bandwidth_meV": 27, "fastest_magnon_speed_km_per_s": 9.9, "slowest_magnon_speed_km_per_s": 3.4, "mean_spins_with_what_they_induce_μB": {"Os": 1.0}, "chief_couplings": [{"pair": "Os–Os", "distance_Å": 5.58, "neighbours": 2, "spins": "opposed", "J_meV": -0.07}, {"pair": "Os–Os", "distance_Å": 6.15, "neighbours": 2, "spins": "parallel", "J_meV": -0.02}, {"pair": "Os–Os", "distance_Å": 6.21, "neighbours": 4, "spins": "parallel", "J_meV": 1.09}, {"pair": "Os–Os", "distance_Å": 6.55, "neighbours": 2, "spins": "opposed", "J_meV": -2.38}, {"pair": "Os–Os", "distance_Å": 7.53, "neighbours": 4, "spins": "opposed", "J_meV": 0.02}]}, "ground_state": {"method": "r²SCAN", "program": "dft", "energy_above_hull_meV_per_atom": 47, "magnetic_order": "antiferromagnetic"}, "notes_on_the_results": {"notes": ["All of one atom's couplings add up to: Os +9.15 meV. In such a sum each counts as positive where it favours this order. In the model, parallel spins lie 4.8 meV per spin above this order, with the structure held.", "In the model this order is stable against every small turn, so no spiral, canting or other order lies lower.", "The remaining notes are on the crystal's structure and ground state.", "Without a U, the gap in r²SCAN of a compound with moments on an open d shell can be several times too narrow."]}, "run_times": {"this_property": ["r²SCAN single point, 10 runs (24 atoms, 60 k-points, spin-polarised): 9 to 32 s each on 16 vCPUs (Intel Xeon), summing to 3.4 min.", "UppASD, classical Heisenberg Monte Carlo temperature scan with the model's ground state and spin waves (2 spins and 14 couplings per cell, supercells of some thousands of spins): 18 s on 16 vCPUs (Intel Xeon).", "Together these used 59 vCPU-minutes."]}}